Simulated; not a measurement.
{"formula": "Y3Pt8Zn", "space_group": "R3m", "property": "plasma frequency and Fermi velocity", "method": {"name": "r²SCAN", "program": "The DFT code and BoltzTraP2 26.3.1", "known_error": "In our tests on 28 metals, its plasma frequencies missed the measured ones by 13% in the median and were mostly too high, most of all in the magnets Fe and FeSn, at 1.7 and 2.6 times the measured."}, "notes": ["BoltzTraP2 interpolated the bands from 290 irreducible k-points. The sums over the Fermi surface are at 300 K, without spin–orbit coupling. The plasma frequency is Drude's, unscreened. All electrons are taken to have one mean free path λ, which isn't calculated. Correlations that make electrons heavier are left out."], "structure": {"cell": {"a": 5.375, "c": 26.29}, "sites": [["Y", "3a", 0, 0, 0], ["Y", "3a", 0, 0, 0.1295], ["Y", "3a", 0, 0, 0.5198], ["Pt", "3a", 0, 0, 0.3187], ["Pt", "3a", 0, 0, 0.8193], ["Pt", "9b", 0.1661, 0.8339, 0.4032], ["Pt", "9b", 0.1681, 0.8319, 0.9023], ["Zn", "3a", 0, 0, 0.6492]], "relaxed_in": "r²SCAN", "starting_structure": "a calculated one from the Alexandria database"}, "values": {"plasma_frequency_eV": 3.38, "rms_fermi_velocity_1e5_m_per_s": 4.05, "resistivity_times_mean_free_path_1e-16_ohm_m2": 18.8, "lowest_plasma_frequency_eV": 3.29, "highest_plasma_frequency_eV": 3.55, "resistivity_times_mean_free_path_along_best_axis_1e-16_ohm_m2": 17.7, "resistivity_times_mean_free_path_along_worst_axis_1e-16_ohm_m2": 19.5}, "ground_state": {"method": "r²SCAN", "program": "dft", "energy_above_hull_meV_per_atom": 64, "magnetic_order": "none"}, "notes_on_the_results": {"notes": ["The plasma frequency is 3.29 eV in the ab plane and 3.55 along c, with a root mean square of 3.38. On their own k-mesh, these sums have 0.49 states per eV and atom at the Fermi level.", "The resistivity times λ is 19.5 × 10⁻¹⁶ Ω m² in the ab plane and 17.7 along c, with a harmonic mean of 18.8."]}, "run_times": {"this_property": ["r²SCAN single point with band energies (12 atoms, 242 k-points, bands at 48 k-points): 59 s on 4 vCPUs (Intel Xeon).", "r²SCAN single point with band energies, 4 runs (12 atoms, 242 k-points): from 14 s (bands at 98 k-points) to 37 s (bands at 290 k-points) on 16 vCPUs, summing to 1.9 min.", "BoltzTraP2, band interpolation and Boltzmann transport, 3 runs (12 atoms, 8 bands): from 3 s (48 irreducible k-points) to 4 s (290 irreducible k-points) on 4 vCPUs (Intel Xeon), summing to 10 s.", "Together these used 35 vCPU-minutes."]}}